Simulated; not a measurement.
{"material": "amorphous Ge₃₈Sb₂₆Se₃₆", "family": "infrared chalcogenide glasses", "design": {"base": "Ge", "second": "Sb", "second_percent": 26, "third": "Se", "third_percent": 36, "fourth": null, "fourth_percent": 0}, "nominal_atomic_percent": {"Ge": 38.0, "Sb": 26.0, "Se": 36.0}, "method": "One cell of this glass, which learned potentials quenched from the melt and DFT then relaxed. One cell's values scatter about the glass's. The melts were cooled under a load, which was chosen to bring six trial glasses near their measured densities. So fast a quench leaves more disorder than a real glass has, and the composition may really crystallise or unmix. The cells were relaxed in r²SCAN+rVV10 at one k-point, without spin, first by VASP and then more tightly by our DFT code, which moved this cell's atoms by up to 0.05 Å. The density, the neighbours, the spectrum and HSE06's levels are our DFT code's, of the cells as it left them. The moduli, the formation energy and any dielectric constant are VASP's, of the cells as VASP had left them. A cell counts as relaxed if no force is over 0.15 eV/Å. A learned potential proposes how the ions follow a strain or a field, and directions in which it slides are pinned. That can leave one cell's modulus a fifth too high. The moduli are Voigt's averages, an upper bound. Neighbours are counted within 0.4 Å of the sum of their covalent radii but not across four-membered rings, and their means are over the atoms. The mean bond length averages each kind of bond's median. The formation energy is from the elements' crystals and molecules, whose runs had their own cutoff and k-meshes, with no correction. The electrons' responses are plain r²SCAN's. The spectrum is our DFT code's, of independent electrons on a 2×2×2 mesh, with the empty bands raised by HSE06's shift. Tauc's line is fitted where α is 100,000 to 400,000 per cm. The index is at 1550 nm, from that spectrum alone. The index leaves out the defects' absorption, below the Tauc gap or under 0.25 eV in r²SCAN. A nearly gapless cell's index can be a fifth from the others'. In plain r²SCAN this cell's gap is 0.30 eV at Γ, but 0.09 eV on the spectrum's mesh, so a gap at Γ overstates its band gap.", "check_against_measurements": {"summary": "Against measurements on chalcogenide films and glasses, this method's mean error, and its root-mean-square error in a change, were: density 3% low and 4% (32 cases, and 1 with no value); Young's modulus 14% low and 20% (32 cases); index 7% high and 11% (18 cases); dielectric constant κ 4% high and 24% (8 cases, and 2 with no value); Tauc gap 22% low and 29% (27 cases). Over amorphous materials of all sorts, they were 1% high and 2% for 50 bond lengths, and 1% high and 13% for 53 coordination numbers. Between like materials the Tauc gap did no better than predicting no change. There were too few cases to judge dielectric constant κ. No formation energy or thermal conductivity was compared. The check didn't have our DFT code's relaxation, spectra and levels, so the errors with those are untested.", "properties": {"density": {"bar": "met", "least_change_taken_as_resolved": "10%"}, "Young's modulus": {"bar": "missed, with an error in a change of 20%, against a bar of 13% and 44% for predicting no change", "least_change_taken_as_resolved": "22%"}, "refractive index": {"bar": "missed, with an error in a change of 11%, against a bar of 3.5% and 22% for predicting no change", "least_change_taken_as_resolved": "13%"}, "mean bond length": {"bar": "missed, with an error in a change of 2.7% among films, against a bar of 2% and 22% for predicting no change", "least_change_taken_as_resolved": "4%"}, "mean coordination number": {"bar": "missed, with an error in a change of 13% (15% among films), against a bar of 10% and 69% for predicting no change", "least_change_taken_as_resolved": "17%"}}, "failed": {"Tauc gap, between like materials": "an error in a change of 29%, against a bar of 9% and 24% for predicting no change"}}, "atoms_in_the_cell": {"Ge": 38, "Sb": 26, "Se": 36}, "density_g_per_cm3": 5.061, "youngs_modulus_gpa": null, "mean_coordination": 3.08, "mean_bond_length_angstrom": 2.572, "formation_energy_ev_per_atom": -0.034, "refractive_index": 4.26, "tauc_gap_ev": 0.405, "bulk_modulus_gpa": null, "shear_modulus_gpa": null, "hse06_gap_between_levels_at_gamma_ev": 0.481, "failures": ["It gave no response to a field. As VASP had left it, its gap in r²SCAN is under 0.25 eV, which is too narrow for a finite field."], "structure_from_the_learned_potential": {"cubic_cell_side_angstrom": 14.113, "positions_angstrom": {"Ge": [[6.743, 11.989, 0.501], [13.284, 0.805, 1.288], [7.935, 4.295, 11.639], [7.359, 5.578, 0.251], [10.838, 4.232, 3.963], [10.163, 13.629, 0.276], [7.038, 12.626, 6.955], [0.39, 10.121, 12.465], [13.02, 2.464, 13.593], [13.218, 13.57, 11.487], [7.167, 5.045, 3.536], [6.957, 9.402, 12.337], [2.882, 5.389, 3.944], [13.614, 12.433, 1.621], [3.76, 9.751, 10.411], [3.288, 7.331, 7.569], [11.751, 5.731, 12.107], [10.065, 5.965, 5.63], [1.431, 9.12, 10.408], [12.647, 2.543, 4.485], [1.74, 1.84, 11.338], [8.856, 12.121, 11.905], [11.56, 4.413, 0.056], [1.371, 11.283, 0.41], [6.532, 1.726, 4.617], [13.644, 5.109, 10.582], [0.077, 3.799, 5.895], [4.588, 4.162, 9.893], [9.185, 3.778, 0.458], [0.667, 1.554, 9.046], [12.191, 5.364, 2.218], [3.753, 11.678, 8.909], [6.521, 1.123, 14.091], [10.356, 5.521, 8.236], [7.316, 2.202, 7.956], [11.013, 8.345, 9.781], [10.54, 8.027, 4.192], [4.875, 4.269, 2.826]], "Sb": [[1.549, 11.652, 7.429], [1.966, 9.293, 4.623], [0.397, 6.381, 3.261], [3.418, 11.73, 5.203], [10.106, 12.017, 3.87], [12.273, 10.629, 9.194], [7.298, 14.006, 9.275], [4.386, 1.798, 11.197], [0.028, 7.781, 13.785], [1.512, 6.738, 11.49], [4.545, 10.366, 12.836], [12.081, 11.209, 12.011], [4.168, 7.481, 5.033], [5.268, 7.908, 9.27], [4.461, 6.284, 11.57], [11.074, 1.204, 7.978], [8.707, 2.922, 2.961], [2.577, 4.863, 8.261], [5.327, 10.612, 7.047], [4.864, 11.129, 2.291], [10.093, 12.653, 8.837], [4.492, 8.536, 0.939], [12.406, 11.498, 5.51], [4.344, 0.195, 8.77], [1.81, 9.005, 1.653], [0.991, 8.818, 7.771]], "Se": [[8.478, 10.382, 13.984], [9.075, 7.578, 8.685], [12.213, 0.534, 5.733], [13.699, 6.099, 5.704], [2.522, 3.707, 5.711], [5.148, 4.58, 0.426], [7.898, 10.4, 10.393], [11.438, 7.636, 1.975], [12.246, 8.946, 5.604], [11.384, 11.515, 1.428], [8.898, 9.734, 3.786], [7.594, 6.942, 2.162], [7.623, 5.816, 5.709], [8.587, 2.043, 12.967], [12.547, 6.679, 8.836], [1.016, 3.467, 12.932], [6.967, 4.29, 9.231], [5.404, 2.532, 6.618], [11.955, 1.462, 11.717], [7.444, 6.979, 12.353], [13.425, 3.343, 8.122], [0.226, 12.214, 3.867], [1.345, 13.799, 12.307], [4.666, 1.907, 3.038], [7.967, 13.767, 1.614], [11.043, 1.02, 2.002], [6.467, 13.217, 12.511], [10.95, 8.005, 12.169], [0.291, 2.085, 2.929], [2.144, 0.942, 7.37], [3.168, 12.733, 1.118], [10.228, 4.325, 10.766], [9.17, 2.375, 6.535], [13.47, 13.659, 9.101], [9.147, 11.442, 6.78], [6.635, 13.421, 4.754]]}}, "structure_relaxed_by_dft": {"cubic_cell_side_angstrom": 14.222, "positions_angstrom": {"Ge": [[6.772, 11.889, 0.567], [13.399, 0.885, 1.519], [7.768, 4.216, 11.642], [7.431, 5.491, 0.24], [11.13, 4.469, 3.863], [10.006, 14.064, 0.118], [7.222, 12.771, 7.089], [0.5, 10.306, 12.626], [13.069, 2.423, 13.829], [13.212, 13.515, 11.691], [7.465, 5.135, 3.538], [6.992, 9.362, 12.184], [3.221, 5.378, 3.986], [13.884, 12.618, 1.818], [3.831, 9.777, 10.567], [3.192, 7.335, 7.585], [11.704, 5.376, 11.882], [10.346, 6.24, 5.441], [1.467, 9.291, 10.493], [12.947, 3.009, 4.76], [1.527, 1.722, 11.378], [8.715, 12.303, 12.19], [11.61, 4.423, 14.161], [1.424, 11.271, 0.648], [6.798, 1.74, 4.755], [13.749, 5.067, 10.38], [0.095, 4.531, 6.252], [4.348, 4.068, 9.817], [9.265, 3.777, 0.516], [0.237, 1.493, 9.228], [12.384, 5.542, 2.02], [3.983, 11.769, 9.09], [6.476, 1.042, 0.225], [10.569, 5.582, 7.968], [7.268, 2.414, 8.068], [11.171, 8.193, 9.773], [10.88, 8.315, 4.133], [5.191, 4.262, 2.913]], "Sb": [[1.742, 11.83, 7.564], [1.996, 9.384, 4.766], [0.899, 5.918, 2.577], [3.598, 11.762, 5.349], [10.379, 12.197, 3.63], [12.325, 10.543, 9.458], [7.251, 0.073, 9.355], [4.189, 1.704, 11.129], [14.192, 7.941, 13.751], [1.368, 6.848, 11.499], [4.482, 10.435, 13.005], [12.184, 11.142, 12.282], [4.243, 7.597, 5.1], [5.137, 7.796, 9.416], [4.187, 6.134, 11.591], [10.914, 1.245, 7.81], [9.051, 3.029, 3.066], [2.336, 4.786, 8.121], [5.562, 10.684, 7.188], [4.964, 10.894, 2.397], [10.068, 12.293, 9.276], [4.416, 8.447, 0.871], [12.496, 11.852, 5.6], [4.363, 0.226, 8.681], [1.698, 8.765, 1.727], [1.043, 9.0, 7.783]], "Se": [[8.533, 10.42, 13.93], [9.239, 7.62, 8.6], [12.117, 0.9, 5.568], [0.03, 6.582, 4.891], [2.496, 3.765, 5.64], [5.216, 4.571, 0.523], [8.021, 10.845, 10.223], [11.932, 7.899, 1.96], [12.392, 9.297, 5.725], [11.813, 11.485, 1.527], [9.145, 9.922, 3.762], [7.836, 6.974, 2.026], [7.906, 6.16, 5.613], [8.69, 1.853, 13.376], [12.819, 6.714, 8.704], [0.859, 3.431, 12.938], [6.741, 4.479, 9.31], [5.445, 2.71, 6.627], [11.848, 1.2, 12.157], [7.404, 6.682, 12.407], [12.65, 3.02, 8.724], [0.324, 12.496, 4.107], [1.214, 13.83, 12.503], [4.984, 1.901, 3.083], [7.887, 13.737, 1.725], [11.093, 0.905, 2.109], [6.341, 13.229, 12.768], [11.06, 7.69, 12.094], [0.333, 2.241, 3.129], [1.781, 1.27, 7.559], [3.263, 12.634, 1.468], [9.989, 4.187, 10.635], [9.247, 3.003, 6.875], [13.46, 13.545, 9.321], [9.405, 11.72, 6.885], [6.68, 13.491, 4.923]]}}, "structure_as_vasp_had_left_it": {"cubic_cell_side_angstrom": 14.232, "positions_angstrom": {"Ge": [[6.771, 11.87, 0.563], [13.408, 0.896, 1.522], [7.774, 4.205, 11.644], [7.423, 5.483, 0.24], [11.137, 4.477, 3.857], [10.02, 14.064, 0.115], [7.231, 12.773, 7.095], [0.498, 10.314, 12.638], [13.072, 2.434, 13.839], [13.224, 13.527, 11.708], [7.468, 5.135, 3.54], [7.001, 9.357, 12.185], [3.222, 5.376, 3.991], [13.896, 12.633, 1.817], [3.84, 9.788, 10.579], [3.19, 7.343, 7.595], [11.703, 5.389, 11.884], [10.349, 6.25, 5.438], [1.473, 9.301, 10.508], [12.962, 3.032, 4.767], [1.539, 1.729, 11.397], [8.73, 12.299, 12.203], [11.603, 4.434, 14.165], [1.428, 11.269, 0.655], [6.811, 1.728, 4.757], [13.753, 5.084, 10.383], [0.09, 4.574, 6.253], [4.352, 4.075, 9.833], [9.261, 3.769, 0.514], [0.249, 1.498, 9.247], [12.389, 5.555, 2.011], [3.992, 11.782, 9.096], [6.469, 1.021, 0.227], [10.568, 5.595, 7.97], [7.278, 2.414, 8.071], [11.166, 8.213, 9.773], [10.881, 8.327, 4.129], [5.192, 4.256, 2.92]], "Sb": [[1.745, 11.846, 7.565], [1.986, 9.38, 4.774], [0.908, 5.894, 2.544], [3.606, 11.763, 5.343], [10.383, 12.218, 3.635], [12.336, 10.562, 9.462], [7.261, 0.07, 9.366], [4.207, 1.703, 11.147], [14.186, 7.945, 13.761], [1.375, 6.853, 11.515], [4.489, 10.431, 13.032], [12.185, 11.151, 12.296], [4.248, 7.6, 5.106], [5.152, 7.806, 9.416], [4.207, 6.15, 11.61], [10.934, 1.247, 7.817], [9.057, 3.022, 3.07], [2.332, 4.789, 8.134], [5.57, 10.678, 7.192], [4.97, 10.883, 2.418], [10.08, 12.33, 9.289], [4.416, 8.428, 0.89], [12.506, 11.864, 5.609], [4.366, 0.237, 8.679], [1.688, 8.754, 1.733], [1.036, 9.011, 7.793]], "Se": [[8.545, 10.407, 13.938], [9.234, 7.638, 8.593], [12.16, 0.911, 5.582], [0.037, 6.6, 4.851], [2.489, 3.769, 5.65], [5.204, 4.568, 0.527], [8.047, 10.85, 10.227], [11.925, 7.914, 1.95], [12.397, 9.304, 5.725], [11.817, 11.505, 1.525], [9.145, 9.938, 3.768], [7.836, 6.975, 2.023], [7.906, 6.169, 5.615], [8.686, 1.844, 13.382], [12.82, 6.735, 8.705], [0.852, 3.448, 12.942], [6.745, 4.484, 9.308], [5.451, 2.708, 6.626], [11.851, 1.202, 12.169], [7.397, 6.677, 12.413], [12.67, 3.027, 8.742], [0.327, 12.502, 4.108], [1.215, 13.851, 12.531], [4.996, 1.889, 3.081], [7.89, 13.723, 1.721], [11.099, 0.907, 2.117], [6.345, 13.218, 12.77], [11.042, 7.702, 12.096], [0.338, 2.257, 3.131], [1.789, 1.268, 7.569], [3.272, 12.629, 1.478], [9.994, 4.189, 10.628], [9.261, 3.006, 6.875], [13.486, 13.553, 9.335], [9.424, 11.741, 6.892], [6.684, 13.485, 4.924]]}}, "notes_on_the_results": {"why_null": "Values of youngs_modulus_gpa, bulk_modulus_gpa and shear_modulus_gpa that aren't known to be sound are left out."}, "run_times": ["melt and quench on a learned NEP in LAMMPS, and an anneal on PET-MAD-S 1.6, 6 runs (100 atoms): 1,080 to 1,693 s each on 4 vCPUs (AMD EPYC).", "r²SCAN+rVV10 relaxation in our DFT code, 6 runs (100 atoms): 65 to 102 s each on 8 vCPUs (AMD EPYC).", "r²SCAN optical spectrum and HSE06 levels in our DFT code, 6 runs (100 atoms): 111 to 414 s each on 16 vCPUs (AMD EPYC, Intel Xeon)."]}